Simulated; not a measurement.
{"material": "amorphous Sb₃₄Te₃₄Se₃₂", "family": "selector and phase-change alloys", "design": {"base": "Sb", "second": "Se", "second_percent": 32, "third": "Te", "third_percent": 34, "fourth": null, "fourth_percent": 0}, "nominal_atomic_percent": {"Sb": 34.0, "Se": 32.0, "Te": 34.0}, "method": "One cell of this glass, which learned potentials quenched from the melt and DFT then relaxed. One cell's values scatter about the glass's. The melts were cooled under a load, which was chosen to bring six trial glasses near their measured densities. So fast a quench leaves more disorder than a real glass has, and the composition may really crystallise or unmix. VASP then calculated the cells in r²SCAN+rVV10 at one k-point, without spin. A cell counts as relaxed if no force is over 0.15 eV/Å. A learned potential proposes how the ions follow a strain or a field, and directions in which it slides are pinned. That can leave one cell's modulus a fifth too high. The moduli are Voigt's averages, an upper bound. Neighbours are counted within 0.4 Å of the sum of their covalent radii but not across four-membered rings, and their means are over the atoms. The mean bond length averages each kind of bond's median. The formation energy is from the elements' crystals and molecules, whose runs had their own cutoff and k-meshes, with no correction. The electrons' responses are plain r²SCAN's. The spectrum is of independent electrons on a finer mesh, with the empty bands raised by HSE06's shift. Tauc's line is fitted where α is 100,000 to 400,000 per cm. The index is at 1550 nm, from that spectrum alone. The index leaves out the defects' absorption, below the Tauc gap or under 0.25 eV in r²SCAN. A nearly gapless cell's index can be a fifth from the others'.", "check_against_measurements": {"summary": "Against measurements on chalcogenide films and glasses, this method's mean error, and its root-mean-square error in a change, were: density 3% low and 4% (32 cases, and 1 with no value); Young's modulus 14% low and 20% (32 cases); index 7% high and 11% (18 cases); dielectric constant κ 4% high and 24% (8 cases, and 2 with no value); Tauc gap 22% low and 29% (27 cases). Over amorphous materials of all sorts, they were 1% high and 2% for 50 bond lengths, and 1% high and 13% for 53 coordination numbers. Between like materials the Tauc gap did no better than predicting no change. There were too few cases to judge dielectric constant κ. No formation energy or thermal conductivity was compared.", "properties": {"density": {"bar": "met", "least_change_taken_as_resolved": "10%"}, "Young's modulus": {"bar": "missed, with an error in a change of 20%, against a bar of 13% and 44% for predicting no change", "least_change_taken_as_resolved": "22%"}, "refractive index": {"bar": "missed, with an error in a change of 11%, against a bar of 3.5% and 22% for predicting no change", "least_change_taken_as_resolved": "13%"}, "mean bond length": {"bar": "missed, with an error in a change of 2.7% among films, against a bar of 2% and 22% for predicting no change", "least_change_taken_as_resolved": "4%"}, "mean coordination number": {"bar": "missed, with an error in a change of 13% (15% among films), against a bar of 10% and 69% for predicting no change", "least_change_taken_as_resolved": "17%"}}, "failed": {"Tauc gap, between like materials": "an error in a change of 29%, against a bar of 9% and 24% for predicting no change"}}, "atoms_in_the_cell": {"Sb": 34, "Se": 32, "Te": 34}, "density_g_per_cm3": 5.673, "youngs_modulus_gpa": 23.726, "mean_coordination": 2.58, "mean_bond_length_angstrom": 2.784, "formation_energy_ev_per_atom": -0.082, "bulk_modulus_gpa": 21.758, "shear_modulus_gpa": 8.999, "failures": [], "structure_from_the_learned_potential": {"cubic_cell_side_angstrom": 14.701, "positions_angstrom": {"Sb": [[12.139, 1.103, 13.466], [8.543, 7.844, 7.875], [0.946, 7.634, 11.569], [4.661, 11.864, 1.763], [3.335, 6.915, 14.554], [5.486, 9.369, 4.547], [0.468, 14.664, 9.625], [5.533, 2.977, 7.421], [1.094, 13.985, 2.176], [5.281, 7.138, 9.801], [11.356, 5.761, 4.367], [7.972, 3.727, 3.888], [2.826, 0.244, 6.968], [10.839, 1.207, 2.472], [13.93, 11.723, 14.094], [4.26, 1.51, 2.853], [7.454, 7.446, 12.921], [3.767, 14.53, 13.397], [9.551, 4.685, 0.079], [0.272, 10.678, 9.629], [0.704, 3.878, 14.274], [6.821, 11.886, 13.25], [10.706, 10.139, 4.55], [13.003, 3.141, 7.175], [4.204, 5.524, 3.926], [7.924, 1.144, 13.557], [0.036, 7.273, 3.022], [11.797, 8.361, 0.235], [6.365, 0.26, 10.157], [0.498, 3.024, 3.214], [9.219, 0.533, 6.254], [11.229, 6.095, 9.531], [1.965, 11.158, 5.165], [0.073, 3.97, 10.495]], "Se": [[2.328, 1.495, 1.021], [8.529, 9.418, 5.768], [13.547, 9.167, 11.29], [2.737, 2.751, 4.613], [10.415, 2.812, 4.698], [9.077, 6.191, 3.246], [1.942, 5.762, 1.921], [5.585, 10.068, 14.695], [10.076, 14.55, 14.685], [12.485, 2.857, 0.588], [3.137, 9.699, 3.292], [5.675, 14.124, 0.492], [13.719, 10.262, 1.698], [12.724, 6.178, 1.718], [1.3, 8.455, 14.019], [3.12, 13.607, 3.903], [10.656, 8.637, 9.085], [13.313, 13.962, 0.501], [7.556, 6.124, 10.634], [12.268, 8.148, 5.095], [0.74, 2.517, 7.839], [0.883, 13.238, 7.344], [0.511, 12.668, 11.348], [2.894, 4.793, 13.121], [7.035, 5.27, 14.387], [8.529, 2.359, 1.692], [4.758, 8.005, 12.171], [5.361, 3.924, 2.204], [8.451, 14.239, 11.547], [3.05, 0.472, 9.571], [2.458, 9.549, 10.343], [13.833, 1.049, 4.146]], "Te": [[4.057, 10.908, 7.384], [6.99, 11.546, 3.508], [5.877, 7.428, 2.562], [9.714, 13.64, 3.964], [3.838, 4.441, 9.712], [5.343, 2.089, 12.119], [8.314, 10.188, 11.397], [9.996, 5.286, 7.08], [3.296, 7.637, 6.715], [12.24, 11.447, 6.712], [7.85, 2.558, 8.923], [6.207, 5.426, 6.189], [7.979, 12.928, 7.775], [13.868, 6.182, 8.611], [6.587, 9.992, 9.244], [6.579, 1.254, 5.152], [0.602, 1.652, 12.451], [11.568, 14.61, 9.477], [5.242, 13.237, 6.457], [12.412, 0.337, 6.786], [9.66, 11.615, 0.796], [11.12, 10.986, 13.244], [0.785, 8.801, 6.443], [4.702, 12.501, 11.488], [12.185, 2.928, 9.908], [2.297, 5.072, 7.471], [14.636, 5.253, 5.034], [9.419, 8.919, 1.685], [2.133, 12.209, 0.151], [9.665, 3.084, 12.427], [13.631, 5.444, 12.698], [10.547, 11.968, 8.849], [13.997, 11.799, 3.731], [10.439, 6.875, 12.894]]}}, "structure_relaxed_by_dft": {"cubic_cell_side_angstrom": 14.769, "positions_angstrom": {"Sb": [[12.121, 1.116, 13.472], [8.557, 7.714, 7.825], [0.902, 7.689, 11.731], [4.676, 11.918, 1.722], [3.372, 7.019, 14.649], [5.67, 9.526, 4.602], [0.369, 14.728, 9.749], [5.641, 2.8, 7.288], [1.091, 14.111, 2.314], [5.249, 7.033, 9.844], [11.605, 5.731, 3.94], [7.947, 3.691, 3.843], [2.761, 0.338, 7.156], [10.768, 1.103, 2.223], [13.967, 11.839, 14.335], [4.356, 1.494, 2.917], [7.38, 7.521, 12.99], [3.698, 14.479, 13.451], [9.563, 4.712, 14.762], [0.113, 10.739, 9.775], [0.78, 3.988, 14.446], [6.894, 11.982, 13.317], [10.822, 10.033, 4.516], [13.167, 3.425, 7.339], [4.297, 5.585, 4.009], [7.89, 1.183, 13.52], [0.156, 7.339, 3.029], [11.692, 8.583, 0.058], [6.246, 0.241, 10.183], [0.683, 3.068, 3.186], [9.761, 0.7, 6.071], [11.14, 5.957, 9.676], [2.0, 11.259, 5.164], [0.092, 4.043, 10.707]], "Se": [[2.312, 1.512, 1.12], [8.644, 9.398, 5.775], [13.535, 9.167, 11.434], [2.876, 2.865, 4.658], [10.527, 2.733, 4.601], [9.259, 6.091, 2.941], [2.059, 5.797, 1.94], [5.597, 10.139, 14.739], [10.082, 14.516, 14.66], [12.35, 2.771, 0.666], [3.26, 9.762, 3.377], [5.613, 14.201, 0.484], [13.603, 10.416, 1.849], [12.94, 6.22, 1.656], [1.296, 8.523, 14.169], [3.181, 13.733, 3.952], [10.64, 8.498, 9.063], [13.469, 14.165, 0.526], [7.568, 6.17, 10.7], [12.34, 7.985, 5.066], [0.849, 2.695, 7.963], [0.914, 13.299, 7.511], [0.45, 12.756, 11.473], [2.888, 4.893, 13.203], [7.047, 5.333, 14.446], [8.481, 2.341, 1.61], [4.713, 8.049, 12.136], [5.465, 3.978, 2.279], [8.366, 14.289, 11.543], [2.961, 0.599, 9.743], [2.303, 9.568, 10.396], [14.182, 1.04, 4.106]], "Te": [[3.974, 11.031, 7.478], [7.098, 11.81, 3.413], [6.013, 7.527, 2.656], [9.786, 13.504, 3.984], [3.922, 4.476, 9.651], [5.281, 2.033, 12.21], [8.381, 10.302, 11.434], [9.918, 5.157, 7.232], [3.332, 7.788, 6.699], [12.419, 11.289, 6.647], [7.82, 2.46, 8.966], [6.253, 5.343, 6.231], [7.895, 12.708, 7.992], [13.743, 6.185, 8.639], [6.718, 10.404, 9.144], [6.732, 1.198, 5.083], [0.534, 1.774, 12.596], [11.599, 14.439, 9.323], [5.257, 13.361, 6.657], [12.613, 0.385, 6.767], [9.519, 11.678, 0.922], [11.017, 11.107, 13.384], [0.791, 8.926, 6.452], [4.713, 12.493, 11.601], [12.387, 2.846, 10.005], [2.226, 5.268, 7.499], [0.059, 5.304, 5.042], [9.369, 8.938, 1.664], [2.11, 12.163, 0.253], [9.702, 3.067, 12.377], [13.605, 5.43, 12.895], [10.75, 11.814, 8.882], [14.03, 11.978, 3.834], [10.382, 6.955, 12.894]]}}, "run_times": ["melt and quench on a learned NEP in LAMMPS, and an anneal on PET-MAD-S 1.6, 6 runs (100 atoms): 922 to 1,034 s each on 4 vCPUs (AMD EPYC).", "r²SCAN+rVV10 relaxation in VASP, 5 runs (100 atoms): 1,309 to 2,495 s each on 16 vCPUs (AMD EPYC).", "r²SCAN response to a field in VASP, with no result, 3 runs: 83 to 141 s each on 16 vCPUs (AMD EPYC, Intel Xeon).", "r²SCAN+rVV10 elastic constants in VASP, 5 runs (100 atoms): 1,313 to 2,039 s each on 16 vCPUs (AMD EPYC).", "HSE06 levels in VASP, 4 runs (100 atoms): 195 to 276 s each on 16 vCPUs (AMD EPYC, Intel Xeon).", "r²SCAN optical spectrum in VASP, 4 runs (100 atoms): 459 to 907 s each on 16 vCPUs (AMD EPYC, Intel Xeon).", "r²SCAN response to a field in VASP (100 atoms): 2,785 s on 16 vCPUs (AMD EPYC).", "r²SCAN+rVV10 force constants in VASP (100 atoms): 985 s on 16 vCPUs (AMD EPYC)."]}